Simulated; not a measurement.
{"property": "how strain changes a point defect's energies", "host": "orthorhombic NiSi", "formula": "NiSi", "defect": "Cu on a site of Ni", "symbol": "Cu_Ni", "method": "Plane-wave PAW DFT in our DFT code, in a supercell of 96 sites with 4×4×4 k-points, Methfessel–Paxton smearing of 0.2 eV and the defect's own symmetry, at 0 K and without vibrations, dispersion or spin–orbit coupling. It started on that site and was rattled and relaxed, and no other site was searched. PBEsol relaxed the atoms to 0.005 eV/Å without strain, and to 0.01 at each strain of the series. r²SCAN and RPBE each moved the atoms again, without strain. Each method has its own lattice and elastic constants, and its cutoff's middle is 390 eV in PBEsol, 570 eV in r²SCAN and 390 eV in RPBE. Each relaxed cell was searched for lower electronic states of that symmetry. A strained one starts from the unstrained structure and magnetic order, so another form may come lower under strain. Dipoles come from the stress less the perfect supercell's, averaged over the defect's own symmetry.", "known_error": "On about 4×4×4 k-points the main method (PBEsol, or RPBE in Fe, Co and Ni) missed 63 measured volumes of solutes and vacancies in elemental metals by just over 25% of their mean size on average, with every clear sign right, which narrowly fails a mark that was set beforehand. It was worst in iron and for both vacancies that were checked, whose contractions came out about twice the measured ones. No compound was checked. The series' departures from straight lines depend on the k-mesh, and are unsure.", "definitions": "Strain and stress are positive in tension. The conventional cell's a lies along x and its b in the plane of x and y, and tensors are listed as xx, yy, zz, yz, xz and xy. The elastic dipole is minus the formation energy's slope in the strain, with the atoms' chemical potentials fixed. The relaxation volume is that energy's slope in the pressure, where 1 Å³ is 6.24 meV/GPa. It's the crystal's change of volume at a fixed number of sites. An atom's listed neighbours are only its nearest, and may leave out bonds that are over about a tenth longer. Under biaxial strain the crystal is a film on the named plane with a free face, and under uniaxial stress a bar along the named direction with free sides, both by linear elasticity.", "notes": ["In this host the slopes under biaxial strain or uniaxial stress depend on the k-mesh, and are rough. In four repeats on a finer k-mesh in this host, a slope under biaxial strain or uniaxial stress moved by 12 to 43% of its record's largest."], "host_crystal": {"space_group": "Pnma", "a_b_c_Å": {"PBEsol": [5.099, 3.359, 5.511], "r²SCAN": [5.111, 3.345, 5.568], "RPBE": [5.213, 3.378, 5.667]}, "volume_per_atom_Å3": {"PBEsol": 11.8, "r²SCAN": 11.9, "RPBE": 12.48}, "bulk_modulus_GPa": {"PBEsol": 182, "r²SCAN": 179, "RPBE": 156}, "elastic_constants_in_PBEsol_GPa": {"C11": 294, "C12": 178, "C13": 100, "C22": 244, "C23": 165, "C33": 246, "C44": 119, "C55": 142, "C66": 141}}, "structure_in_PBEsol": {"point_group_within_0.04_Å": "m", "in_words": "One Cu has 6 Si at 2.31 to 2.45 Å, and lies on a site of Ni, which in the perfect crystal has 6 neighbours at a mean 2.33 Å.", "nearest_atoms_Å": ["Cu 0.00 0.00 0.00", "Si -1.74 0.00 -1.52", "Si -0.99 -1.71 1.31", "Si -0.99 1.71 1.31", "Si 1.62 1.72 -0.54", "Si 1.62 -1.72 -0.54", "Si 0.88 0.00 2.29"]}, "Bader_charges_and_volumes_in_PBEsol": "Cu -0.31 e and 12.0 Å³; the perfect host's Ni -0.57 e and 12.2 Å³; the perfect host's Si +0.57 e and 11.4 Å³", "elastic_dipole_eV": {"PBEsol": [3.0, 3.5, 1.7, 0.0, -0.3, 0.0], "r²SCAN": [3.2, 3.7, 1.7, 0.0, -0.4, 0.0], "RPBE": [3.0, 3.5, 1.6, 0.0, -0.3, 0.0]}, "relaxation_volume_Å3": {"PBEsol": 2.1, "r²SCAN": 2.3, "RPBE": 2.6}, "slopes_of_the_formation_energy": {"meV_per_%_of_biaxial_strain": {"(0 0 1)": {"PBEsol": -48, "r²SCAN": -51, "RPBE": -49}}, "meV_per_%_of_strain_under_uniaxial_stress": {"[1 0 0]": {"PBEsol": -3, "r²SCAN": -5, "RPBE": -2}}}, "agreement_of_the_methods": "Each of the defect's volumes and slopes has 3 methods. Of the 2 that aren't close to zero, they agree on every sign, and their range is a median 12% of the largest size. A repeat with PBEsol in VASP gave no value of the relaxation volume of the defect. Its run didn't finish.", "series_in_PBEsol": {"hydrostatic_pressure": {"volume_change_%": [-1.5, 0.0, 1.5], "pressure_GPa": [2.82, 0.0, -2.63], "defect": {"change_in_formation_energy_meV": [37, 0, -37], "mean_distance_from_Cu_to_its_6_nearest_Si_Å": [2.38, 2.392, 2.403]}}, "biaxial_strain_on_(0 0 1)": {"strain_%": [-2.0, -1.0, 0.0, 1.0, 2.0], "stress_GPa": [-6.68, -3.2, 0.0, 2.91, 5.59], "volume_change_per_unit_strain": 0.92, "defect": {"change_in_formation_energy_meV": [93, 48, 0, -45, -83], "mean_distance_from_Cu_to_its_6_nearest_Si_Å": [2.374, 2.383, 2.392, 2.4, 2.41]}}, "uniaxial_stress_along_[1 0 0]": {"strain_%": [-1.0, 0.0, 1.0], "stress_GPa": [-1.74, 0.0, 1.46], "volume_change_per_unit_strain": 0.32, "defect": {"change_in_formation_energy_meV": [3, 0, -5], "mean_distance_from_Cu_to_its_6_nearest_Si_Å": [2.389, 2.392, 2.394]}}}, "run_times": ["PBEsol relaxation, in our DFT code (96 atoms): 29 s on 32 vCPUs (AMD EPYC).", "PBEsol relaxation and search for lower states of the perfect supercell, in our DFT code (96 atoms): 40 s on 32 vCPUs (AMD EPYC).", "PBEsol relaxation and search for lower states, in our DFT code (96 atoms): 190 s on 32 vCPUs (Intel Xeon).", "PBEsol relaxations and searches for lower states under strain of the perfect supercell, in our DFT code, 3 runs (96 atoms): 86 to 167 s each on 32 vCPUs (AMD EPYC).", "PBEsol relaxations and searches for lower states under strain, in our DFT code, 3 runs (96 atoms): 377 to 841 s each on 32 vCPUs (AMD EPYC).", "r²SCAN relaxation and search for lower states of the perfect supercell, in our DFT code (96 atoms): 93 s on 32 vCPUs (AMD EPYC).", "r²SCAN relaxation and search for lower states, in our DFT code (96 atoms): 341 s on 32 vCPUs (AMD EPYC).", "RPBE relaxation and search for lower states of the perfect supercell, in our DFT code (96 atoms): 44 s on 32 vCPUs (AMD EPYC).", "RPBE relaxation and search for lower states, in our DFT code (96 atoms): 190 s on 32 vCPUs (AMD EPYC)."]}